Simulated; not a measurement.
{"defect": "a vacancy of O", "place": "4.3 Å into the amorphous HfO₂ from interface 2, monolayer WS₂ over amorphous HfO₂", "stack": "amorphous HfO₂ on monolayer WS₂", "series": ["the O vacancy in a stack of amorphous HfO₂ on monolayer WS₂, by its depth at interface 2, monolayer WS₂ over amorphous HfO₂"], "model": "The clean cell has 198 atoms and is 12.7 × 11.0 Å in the plane. It repeats 6 Å of monolayer WS₂ and 13 Å of amorphous HfO₂, with no vacuum. The periodic stack alternates unstrained monolayer WS₂ with amorphous HfO₂, whose outermost O atoms are 11 Å apart, across van der Waals gaps. One S atom has a weak bond of 2.9 Å to an exposed Hf. The oxide's faces have 2.9 hydroxyl groups per nm². The oxide was melted and quenched alone, between flat walls, on the learned potential NEP89, and then annealed on the learned potential PET-MAD, while a restraint kept the film from polarising along the normal. This one was chosen from 8 that r²SCAN+rVV10 relaxed, by their energies, gaps, built-in fields and odd coordinations. It was made with Mo, of which W then replaced all. r²SCAN+rVV10 aged it by keeping whichever of 294 local disturbances lowered it without ordering the glass further, and relaxed its atoms and its period. It is one model of many possible local structures.", "method": "Plane-wave PAW DFT in our DFT code, with waves that fade out about a cutoff of 510 eV and end at 561, the one k-point (¼, ¼, ¼) and 0.01 eV of Gaussian smearing. The meta-GGA r²SCAN and the screened hybrid HSE06 each relaxed all the atoms, at a fixed lattice. In this stack r²SCAN has rVV10 and HSE06 has D3(BJ), and the others have no dispersion. In the model that corrects for periodic images, the sheet has its bulk crystal's permittivities over one layer's spacing, and a further 0.6 Å of vacuum, with smoothed edges, parts it from the insulator on each side. That width was fitted to the far atoms' potentials in 58 charged states of such stacks with glasses, and in five with h-BN. The learned potential PET-MAD, which knows no charge, relaxed 40 starts near this site and proposed 7 forms. Rough neutral single points, and then the relaxed states' orbitals, suggested which charges could be stable with the Fermi level between about -1.3 and 3.7 eV on HSE06's scale below. No charge past ±4 was tried, nor past ±2 in a cell that differs from the clean one only by an O atom or an added H. r²SCAN relaxed the likeliest forms, and some that were built by rule, with the charge +2, +1 or 0. In each charge that it held, it also relaxed any new form among the lowest two that another learned potential found from those forms and 32 or more distortions. That search had two rounds, whose starts and forms are counted together, repeats included. The second had more and other distortions, and handed up to twice as many forms to r²SCAN. The search also started again from lower forms that other searches of this cell had reached. HSE06 relaxed the lowest of them and further starts, with the charge +2, +1 or 0. Each charge's lowest state was then solved again, in every functional, with a free spin and a search for lower electronic states. A charge counts only if it stays at the defect. Its periodic images are removed by this study's own solution of Komsa and Pasquarello's model, with a Gaussian charge and a fitted dipole between layers of calculated permittivity, lined up at the far atoms. As a check, HSE06 relaxed each state again in a cell of twice the area, without that search. A layer's band edges are calculated apart, in the same functional on a k-mesh, and lined up by the potential at its inner atoms. They are the bulk material's, and lack a thin layer's confinement, though a monolayer's are those of the lone sheet. A crystal's have r²SCAN's shift from spin–orbit coupling, which nothing else has, and a glass's lie in the tails of its bands. No energy has vibrations or temperature.", "known_errors": "Against 10 measured levels of dangling bonds at Si and SiC under SiO₂, HSE06 was 0.58 eV off on average (28% of the gap). That failed our check, as it did no better between like cases than predicting no change. On Si its +1/0 levels were on average 0.31 eV too low (28%), and its 0/−1 levels 0.13 eV too high (12%). On SiC those of a C adatom over a second-layer C, which may not be the measured centre, were 2.01 eV too high (62%). Against 46 measured levels of main-group defects in bulk crystals, placed in the middle of such stacks' channels, HSE06 gave a value for 43, and was 0.13 eV off on average (7% of the gap). That missed our marks, but beat predicting no change between like cases. Against 24 measured levels of transition metals placed likewise, HSE06 was 0.18 eV off on average (13% of the gap). That passed our check. Against 9 measured levels in insulators, which are less surely assigned, HSE06 gave a value for 7, and was 0.54 eV off on average (8% of the insulator's calculated gap), mostly too low. That missed our marks, but beat predicting no change between like cases. Against 36 measured valence offsets at insulators, HSE06 was 0.73 eV off on average (36% of their size), mostly too low. That missed our marks, but beat predicting no change between like cases. HSE06's isotropic hyperfine couplings were a median of 22% from 9 measured ones. That missed our marks, but beat predicting no change between like cases. A 4×4 k-mesh moved r²SCAN's formation energies of seven defects by up to 0.03 eV (about 1%) in a stack on Si that is 12 Å wide, and a Si vacancy's by 0.18 eV (about 5%) in one of 11 Å. The search for forms had one round unless the method says two, and it can miss a lower one, above all in a glass. After one round, a harder search put some charge over 0.1 eV lower in r²SCAN in 18 of 70 random defects, by 0.55 eV on average (19% of those formation energies) and up to 1.3. After two, a third round did so in 8 of 50 others, by 0.47 eV on average (23% of those formation energies) and up to 1.0. A state with fewer than two unpaired electrons had our DFT code's light search for lower electronic states, and its standard one lowered none of 180 such states. In 139 defects, VASP's r²SCAN levels on the same structures differed by 0.02 eV on average (0.8% of the first layer's HSE06 gap).", "notes": ["In HSE06 these atoms have left their sites in the clean stack, by up to 2.2 Å: in charge +2, O109 and O147. The energies and levels of such a charge include that rearrangement.", "In HSE06's charge +2 the stack has rebonded well beyond the defect, and an atom over 5 Å away has moved by over 1 Å. Its energy and levels include that rearrangement.", "In HSE06's charge +2 the atoms that have moved or rebonded reach nearly or right across the cell, so that form may need its own periodic images. A cell of twice the area gave no check of it.", "No vacancy was annealed. An ionic glass can close up around an ionised one, so charge +2 may reach lower forms, which would raise its levels. In two bulk cells of amorphous IGZO, anneals gained 0.5 to 0.9 eV, though much of that may have been the glass's own ageing.", "The defect may have further levels in its own layer's wider gap, since a charge whose orbital lies in the bands of monolayer WS₂ can't be kept on it here.", "At a level outside the gap of monolayer WS₂, one of the two charges would in time give its carrier to those bands. It stays at the defect here, since this thin cell's gap is wider or its own atoms hold it."], "conventions": "Edges, levels and orbitals count from each functional's own valence edge of monolayer WS₂, where that layer comes nearest to the defect. A formation energy has the Fermi level there, and exchanges atoms with O₂ molecules. Atoms keep their numbers in the clean stack. The near atoms' places count from the defect's centre, with z across the layers. Each is at its periodic image nearest that, so a bond may cross the cell's edge. An IAO charge is an atom's charge in our DFT code's intrinsic atomic orbitals. A distortion leaves out any shift of the whole sheet against the film.", "the_site_in_the_clean_stack_in_HSE06": {"atoms": [{"atom": "O184", "bonds_angstrom": ["Hf 2.106", "Hf 2.141", "Hf 2.240", "Hf 2.298"], "bond_angles_degrees": [88.6, 91.6, 101.7, 110.6, 114.4, 144.2], "iao_charge": -0.79}], "distances_between_its_neighbours_angstrom": [3.08, 3.18, 3.37, 3.6, 3.81, 4.04]}, "band_edges_eV": {"HSE06": {"monolayer WS₂": {"valence": 0.0, "conduction": 2.07}, "amorphous HfO₂": {"valence": -1.32, "conduction": 4.24}}, "HISS": {"monolayer WS₂": {"valence": 0.0, "conduction": 2.15}, "amorphous HfO₂": {"valence": -1.76, "conduction": 4.6}}, "TASK": {"monolayer WS₂": {"valence": 0.0, "conduction": 1.78}, "amorphous HfO₂": {"valence": -0.75, "conduction": 4.56}}, "r²SCAN": {"monolayer WS₂": {"valence": 0.0, "conduction": 1.71}, "amorphous HfO₂": {"valence": -0.84, "conduction": 3.58}}}, "lowest held charges as the Fermi level rises through the gap of monolayer WS₂": {"HSE06": ["+2"], "HISS": ["+2"], "TASK": ["+2"], "r²SCAN": ["+2"]}, "charge_transition_levels": [{"charges": "+2/+1", "eV": {"HSE06": 3.31, "HISS": 3.58, "TASK": 3.68, "r²SCAN": 3.02}, "against monolayer WS₂": {"over the conduction edge": ["HSE06", "HISS", "TASK", "r²SCAN"]}, "in_HSE06": {"both_charges_can_be_the_lowest": false, "mass_weighted_distortion_angstrom_root_u": 27.7, "note": "The two charges differ in their bonds, so the distortion and any relaxation energy include that rebonding, which may have a barrier.", "from the edges of monolayer WS₂, eV": {"over_valence": 3.31, "under_conduction": -1.24}, "from the edges of amorphous HfO₂, eV": {"over_valence": 4.63, "under_conduction": 0.93}, "at the fixed atoms of charge +1": {"vertical_level_eV": 1.18, "relaxation_energy_eV": 2.13}}}, {"charges": "+2/0", "eV": {"HSE06": 2.94, "HISS": 3.19, "TASK": 3.16, "r²SCAN": 2.65}, "against monolayer WS₂": {"over the conduction edge": ["HSE06", "HISS", "TASK", "r²SCAN"]}, "in_HSE06": {"both_charges_can_be_the_lowest": true, "mass_weighted_distortion_angstrom_root_u": 27.7, "note": "The two charges differ in their bonds, so the distortion and any relaxation energy include that rebonding, which may have a barrier.", "from the edges of monolayer WS₂, eV": {"over_valence": 2.94, "under_conduction": -0.87}, "from the edges of amorphous HfO₂, eV": {"over_valence": 4.26, "under_conduction": 1.3}}}, {"charges": "+1/0", "eV": {"HSE06": 2.57, "HISS": 2.8, "TASK": 2.65, "r²SCAN": 2.27}, "against monolayer WS₂": {"over the conduction edge": ["HSE06", "HISS", "TASK", "r²SCAN"]}, "in_HSE06": {"both_charges_can_be_the_lowest": false, "mass_weighted_distortion_angstrom_root_u": 2.8, "from the edges of monolayer WS₂, eV": {"over_valence": 2.57, "under_conduction": -0.5}, "from the edges of amorphous HfO₂, eV": {"over_valence": 3.89, "under_conduction": 1.67}, "at the fixed atoms of charge 0": {"vertical_level_eV": 1.66, "relaxation_energy_eV": 0.92}, "eV in a cell of twice the area": 2.59}}], "U = E(q+1) + E(q−1) − 2E(q), in eV, by q": {"+1": {"HSE06": -0.74, "HISS": -0.77, "TASK": -1.02, "r²SCAN": -0.74}}, "charge_states": [{"charge": "+2", "formation_energy_eV": {"HSE06": -0.1, "HISS": -0.37, "r²SCAN": 0.68}, "in_HSE06": {"net_spin_moment_mu_B": 0, "atoms": [{"atom": "Hf68", "bonds_angstrom": {"O177": 2.033, "O156": 2.116, "O147": 2.178, "O149": 2.182, "O125": 2.199, "O103": 2.272, "O165": 2.285}, "iao_charge": 1.59, "iao_charge_in_the_clean_stack": 1.52}, {"atom": "Hf91", "bonds_angstrom": {"O186": 2.053, "O175": 2.071, "O119": 2.1, "O165": 2.139, "O108": 2.141, "O133": 2.272, "O123": 2.389}, "iao_charge": 1.57, "iao_charge_in_the_clean_stack": 1.56}, {"atom": "Hf64", "bonds_angstrom": {"O188": 2.017, "O164": 2.042, "O153": 2.045, "O122": 2.09, "O103": 2.097, "O119": 2.281}, "iao_charge": 1.59, "iao_charge_in_the_clean_stack": 1.58}, {"atom": "Hf66", "bonds_angstrom": {"O135": 2.1, "O149": 2.103, "O146": 2.143, "O119": 2.149, "O103": 2.157, "O133": 2.22, "O165": 2.315}, "iao_charge": 1.57, "iao_charge_in_the_clean_stack": 1.5}, {"atom": "O154", "bonds_angstrom": {"Hf57": 1.985, "Hf87": 2.009}, "bond_angles_degrees": [143.5], "iao_charge": -0.79, "iao_charge_in_the_clean_stack": -0.81}, {"atom": "O146", "bonds_angstrom": {"Hf82": 2.034, "Hf66": 2.143, "Hf76": 2.393}, "bond_angles_degrees": [106.1, 117.3, 118.1], "iao_charge": -0.83, "iao_charge_in_the_clean_stack": -0.76}, {"atom": "Hf76", "bonds_angstrom": {"O117": 1.937, "O136": 1.984, "O140": 2.111, "O181": 2.141, "O146": 2.393, "O135": 2.635}, "iao_charge": 1.59, "iao_charge_in_the_clean_stack": 1.6}, {"atom": "O147", "bonds_angstrom": {"Hf68": 2.178, "Hf61": 2.188, "Hf90": 2.314, "Hf81": 2.51}, "bond_angles_degrees": [89.3, 90.7, 93.0, 95.2, 126.5, 138.1], "iao_charge": -0.83, "iao_charge_in_the_clean_stack": -0.76}], "distances_across_the_defect_angstrom": {"Hf68–Hf66": 3.16, "Hf91–Hf66": 3.23, "Hf64–Hf66": 3.39, "Hf91–Hf64": 3.63, "Hf68–Hf64": 3.95, "Hf68–Hf91": 4.41}, "new_bonds_angstrom": {"Hf62–O109": 2.18, "Hf64–O119": 2.28, "Hf66–O103": 2.16, "Hf66–O165": 2.31, "Hf68–O147": 2.18, "Hf68–O156": 2.12, "Hf76–O146": 2.39, "Hf78–O114": 2.09, "Hf90–O147": 2.31, "Hf91–O165": 2.14}, "broken_bonds_angstrom": {"Hf66–O154": 3.52, "Hf68–O146": 3.97, "Hf76–O147": 4.02, "Hf78–O96": 3.07, "Hf82–O136": 3.18, "Hf87–O109": 3.35}, "largest_move_of_a_host_atom_angstrom": {"within 5 Å": 2.1, "beyond": 1.53}, "included_correction_for_periodic_images_eV": 0.15, "near_atoms_angstrom": {"O165": [0.11, 1.04, 0.4], "O119": [1.08, -0.99, -0.81], "O103": [-1.16, -1.05, 0.7], "Hf66": [0.9, -0.92, 1.34], "Hf91": [1.59, 1.02, -1.15], "Hf64": [-1.09, -1.41, -1.36], "Hf68": [-1.67, 0.85, 1.82], "O133": [2.44, 0.63, 0.92], "O177": [-2.28, 1.54, 0.01], "O175": [-0.08, 1.85, -2.05], "O149": [0.29, 0.53, 2.73], "Hf61": [-0.77, 2.89, -0.35], "O122": [-2.56, -0.07, -2.0], "Hf90": [1.34, 2.26, 1.93], "O164": [-0.12, -3.17, -0.99], "O123": [1.3, 3.07, 0.05], "O153": [-0.41, -0.99, -3.25], "O135": [2.25, -2.5, 1.03], "O146": [0.11, -2.65, 2.32], "O147": [-0.88, 2.89, 1.84], "Hf82": [-1.88, -2.67, 1.93], "O108": [2.06, 0.64, -3.2], "O125": [-2.6, -0.9, 2.77], "O188": [-2.46, -2.87, -1.66], "O186": [3.05, 2.4, -1.58], "O156": [-3.67, 1.27, 2.36], "Hf57": [4.51, 0.81, 1.72], "O154": [4.31, -1.12, 2.18], "O117": [1.41, -5.01, 0.16], "O140": [1.97, 4.28, 2.38], "Hf76": [1.29, -4.72, 2.07], "Hf87": [4.25, -2.96, 1.39], "Hf81": [-2.23, 5.01, 1.89], "O136": [-0.48, -5.44, 2.61], "O181": [3.39, -4.59, 2.45]}}, "higher_forms_without_the_electronic_search": {"HSE06": [{"eV_higher": 0.3, "net_spin_moment_mu_B": 0, "new_bonds_angstrom": {"Hf52–O143": 2.52, "Hf57–O115": 2.33, "Hf58–O159": 2.63, "Hf62–O109": 2.25, "Hf62–O115": 2.64, "Hf64–O119": 2.25, "Hf66–O165": 2.38, "Hf68–O156": 2.11, "Hf78–O114": 2.19, "Hf90–O147": 2.61}, "broken_bonds_angstrom": {"Hf49–O115": 3.5, "Hf57–O150": 2.85, "Hf68–O149": 3.63, "Hf76–O147": 3.23, "Hf85–O152": 2.92, "Hf87–O109": 2.97}}, {"eV_higher": 0.39, "net_spin_moment_mu_B": 0, "new_bonds_angstrom": {"Hf64–O119": 2.21, "Hf68–O156": 2.22}, "broken_bonds_angstrom": {"Hf68–O149": 3.78}}], "r²SCAN": [{"eV_higher": 0.22, "net_spin_moment_mu_B": 0, "new_bonds_angstrom": {"Hf62–O109": 2.27, "Hf62–O115": 2.54, "Hf64–O119": 2.33, "Hf66–O165": 2.37, "Hf68–O156": 2.12, "Hf78–O114": 2.19, "Hf90–O147": 2.48, "Hf91–O165": 2.79}, "broken_bonds_angstrom": {"Hf49–O115": 3.05, "Hf68–O149": 3.61, "Hf76–O147": 3.33, "Hf87–O109": 2.88}}, {"eV_higher": 0.4, "net_spin_moment_mu_B": 0, "new_bonds_angstrom": {"Hf64–O119": 2.24, "Hf68–O156": 2.21}, "broken_bonds_angstrom": {"Hf68–O149": 3.78}}]}}, {"charge": "+1", "formation_energy_eV": {"HSE06": 3.21, "HISS": 3.21, "r²SCAN": 3.7}, "in_HSE06": {"net_spin_moment_mu_B": 1, "atoms": [{"atom": "Hf68", "bonds_angstrom": {"O125": 2.033, "O165": 2.07, "O146": 2.158, "O103": 2.184, "O177": 2.186, "O149": 2.273}, "iao_charge": 1.39, "iao_charge_in_the_clean_stack": 1.52}, {"atom": "Hf91", "bonds_angstrom": {"O175": 2.027, "O186": 2.065, "O108": 2.111, "O119": 2.156, "O133": 2.158, "O123": 2.237}, "iao_charge": 1.46, "iao_charge_in_the_clean_stack": 1.56}, {"atom": "Hf64", "bonds_angstrom": {"O103": 1.949, "O188": 1.993, "O164": 2.087, "O153": 2.093, "O122": 2.138, "O119": 2.423}, "iao_charge": 1.56, "iao_charge_in_the_clean_stack": 1.58}, {"atom": "Hf66", "bonds_angstrom": {"O146": 2.034, "O135": 2.075, "O149": 2.081, "O154": 2.135, "O133": 2.147, "O119": 2.149}, "iao_charge": 1.42, "iao_charge_in_the_clean_stack": 1.5}], "distances_across_the_defect_angstrom": {"Hf68–Hf66": 3.08, "Hf91–Hf66": 3.32, "Hf68–Hf64": 3.67, "Hf91–Hf64": 3.67, "Hf64–Hf66": 3.94, "Hf68–Hf91": 4.08}, "new_bonds_angstrom": {"Hf64–O119": 2.42}, "largest_move_of_a_host_atom_angstrom": {"within 5 Å": 0.87, "beyond": 0.2}, "hirshfeld_spins": {"Hf68": 0.27, "Hf91": 0.16, "Hf66": 0.12, "O119": 0.06}, "hyperfine_couplings_MHz": [{"atom": "Hf68", "isotope": "Hf-177", "isotropic": 117.4, "principal_values": [106.9, 108.2, 137.1]}, {"atom": "O119", "isotope": "O-17", "isotropic": -26.5, "principal_values": [-43.8, -17.8, -17.8]}, {"atom": "Hf91", "isotope": "Hf-177", "isotropic": 12.4, "principal_values": [6.7, 8.3, 22.2]}, {"atom": "Hf61", "isotope": "Hf-177", "isotropic": -5.0, "principal_values": [-6.3, -5.7, -3.1]}], "localised_orbitals": [{"eV": 1.54, "spin": "up", "filling": 1.0, "share_on_the_near_atoms": 0.88, "largest_shares": {"Hf68": 0.23, "Hf91": 0.12, "O119": 0.1, "Hf66": 0.08}}], "included_correction_for_periodic_images_eV": 0.06, "near_atoms_angstrom": {"O119": [1.11, -1.07, -0.63], "Hf91": [1.53, 0.96, -1.21], "Hf68": [-1.19, 0.39, 1.78], "O103": [-1.93, -1.14, 0.41], "Hf64": [-1.16, -1.54, -1.34], "Hf66": [1.54, -0.99, 1.47], "O177": [-2.17, 1.48, 0.15], "O175": [-0.17, 1.8, -1.93], "O146": [-0.3, -1.54, 2.13], "O133": [2.5, 0.77, 0.71], "O149": [0.86, 0.51, 2.75], "O165": [-0.56, 2.36, 1.86], "O123": [1.24, 2.84, -0.03], "Hf61": [-0.84, 3.04, -0.12], "O122": [-2.57, -0.09, -2.05], "Hf90": [1.51, 2.24, 1.94], "O164": [-0.21, -3.32, -0.81], "O153": [-0.42, -1.04, -3.23], "O135": [1.91, -3.02, 1.24], "O108": [1.99, 0.59, -3.23], "O125": [-2.68, -0.53, 2.81], "O186": [3.04, 2.29, -1.67], "O188": [-2.47, -2.95, -1.87], "O154": [3.62, -1.21, 1.94]}}, "change of HSE06's formation energy in a cell of twice the area, eV": -0.01}, {"charge": "0", "formation_energy_eV": {"HSE06": 5.78, "HISS": 6.01, "r²SCAN": 5.97}, "in_HSE06": {"net_spin_moment_mu_B": 0, "atoms": [{"atom": "Hf68", "bonds_angstrom": {"O165": 2.068, "O125": 2.108, "O177": 2.156, "O146": 2.187, "O103": 2.235, "O149": 2.282}, "iao_charge": 1.29, "iao_charge_in_the_clean_stack": 1.52}, {"atom": "Hf91", "bonds_angstrom": {"O175": 2.05, "O186": 2.105, "O133": 2.136, "O119": 2.15, "O108": 2.183, "O123": 2.241}, "iao_charge": 1.36, "iao_charge_in_the_clean_stack": 1.56}, {"atom": "Hf64", "bonds_angstrom": {"O103": 1.941, "O188": 2.007, "O164": 2.088, "O153": 2.109, "O122": 2.159, "O119": 2.452}, "iao_charge": 1.54, "iao_charge_in_the_clean_stack": 1.58}, {"atom": "Hf66", "bonds_angstrom": {"O146": 2.018, "O149": 2.101, "O135": 2.105, "O119": 2.16, "O133": 2.164, "O154": 2.179}, "iao_charge": 1.34, "iao_charge_in_the_clean_stack": 1.5}], "distances_across_the_defect_angstrom": {"Hf68–Hf66": 3.02, "Hf91–Hf66": 3.21, "Hf91–Hf64": 3.59, "Hf68–Hf64": 3.61, "Hf64–Hf66": 3.84, "Hf68–Hf91": 3.95}, "new_bonds_angstrom": {"Hf64–O119": 2.45}, "largest_move_of_a_host_atom_angstrom": {"within 5 Å": 0.75, "beyond": 0.19}, "localised_orbitals": [{"eV": 1.92, "spin": "both", "filling": 1.0, "share_on_the_near_atoms": 0.88, "largest_shares": {"Hf68": 0.21, "Hf91": 0.15, "Hf66": 0.1, "O119": 0.07}}], "included_correction_for_periodic_images_eV": 0.0, "near_atoms_angstrom": {"O119": [1.22, -1.14, -0.69], "Hf91": [1.5, 0.95, -1.14], "Hf68": [-1.17, 0.43, 1.74], "Hf64": [-1.12, -1.51, -1.3], "Hf66": [1.5, -0.96, 1.45], "O103": [-1.99, -1.16, 0.4], "O146": [-0.31, -1.55, 2.11], "O175": [-0.18, 1.81, -1.95], "O177": [-2.2, 1.5, 0.18], "O133": [2.55, 0.79, 0.71], "O149": [0.86, 0.52, 2.8], "O165": [-0.59, 2.41, 1.88], "Hf61": [-0.82, 3.01, -0.14], "O123": [1.25, 2.89, -0.04], "O122": [-2.55, -0.07, -2.03], "Hf90": [1.49, 2.21, 1.92], "O164": [-0.2, -3.31, -0.78], "O153": [-0.41, -1.03, -3.23], "O135": [1.91, -3.01, 1.24], "O108": [1.98, 0.59, -3.24], "O125": [-2.68, -0.57, 2.81], "O186": [3.04, 2.28, -1.65], "O188": [-2.44, -2.92, -1.86], "O154": [3.61, -1.2, 1.94]}}, "change of HSE06's formation energy in a cell of twice the area, eV": 0.01}], "to_add_to_HSE06's_formation_energies_eV": {"with O from amorphous HfO₂ that is in equilibrium with the element Hf": -5.25}, "agreement_of_the_functionals": {"formation_energies_of_one_sign": "2 of 3"}, "run_times": ["r²SCAN relaxation in our DFT code, 15 runs (197 to 198 atoms): 143 to 739 s each on 16 vCPUs (AMD EPYC).", "search of the defect's forms with the learned potential PET-MAD, 2 runs (197 atoms): 170 to 294 s each on 16 vCPUs (AMD EPYC, Intel Xeon).", "r²SCAN single point with a search for lower states in our DFT code, 6 runs (197 to 198 atoms): 217 to 662 s each on 16 vCPUs (AMD EPYC, Intel Xeon).", "r²SCAN rough single points on the proposed forms in our DFT code, 2 runs (197 atoms): 150 to 206 s each on 16 vCPUs (AMD EPYC).", "relaxations with a learned potential, and not DFT, 6 runs (197 atoms): 7 to 16 s each on one shared H100.", "HSE06 relaxation in our DFT code, 4 runs (197 to 198 atoms): 1,146 to 1,640 s each on 16 vCPUs (AMD EPYC, AMD EPYC 9755, Intel Xeon 6975P-C).", "HSE06 single point with a search for lower states in our DFT code (198 atoms): 57 s on one H200.", "HSE06 relaxation in our DFT code (197 atoms): 603 s on 32 vCPUs (AMD EPYC).", "HSE06 single point with a search for lower states in our DFT code, 3 runs (197 atoms): 1,269 to 2,304 s each on 32 vCPUs (AMD EPYC, Intel Xeon).", "r²SCAN relaxation in our DFT code, 2 runs (197 to 198 atoms): 13 to 31 s each on one H100.", "HSE06 relaxation in our DFT code, 4 runs (197 to 395 atoms): 33 to 182 s each on one H100.", "HSE06 single point with a search for lower states in our DFT code, 3 runs (197 atoms): 46 to 62 s each on one H100.", "HISS single point with a search for lower states in our DFT code, 4 runs (197 to 198 atoms): 69 to 91 s each on one H100.", "TASK single point with a search for lower states in our DFT code, 3 runs (197 atoms): 19 to 61 s each on one H100.", "TASK single point with a search for lower states in our DFT code (198 atoms): 602 s on 16 vCPUs (AMD EPYC).", "HSE06 relaxation in our DFT code (396 atoms): 54 s on one H200."]}